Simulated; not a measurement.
{"formula": "NaSr3BiO6", "space_group": "R-3c", "property": "effective masses", "method": {"name": "r²SCAN without spin–orbit coupling or phonons, as the bare bands' conductivity masses, averaged over each edge's carriers at 300 K", "program": "The DFT code and BoltzTraP2 26.3.1", "known_error": "We have no test on bands as narrow as its holes', whose masses depend strongly on the functional, and whose real carriers often hop as small polarons, while in our tests the electrons' masses of 12 semiconductors were 8% off HSE06's."}, "notes": ["A carrier's mass is the harmonic mean over directions.", "The distance to the next band is the least at one k-point, among the states within 0.1 eV of the edge.", "Spin–orbit coupling on its heavy atoms can change the masses markedly.", "Coordinates of k are in the reciprocal axes of the conventional cell.", "The remaining notes are on the crystal's structure and ground state.", "The gap in r²SCAN is typically 20 to 30% too narrow, by our tests."], "values": {"electron_mass_mₑ": 0.52, "electron_masses_by_direction_mₑ": {"in the ab plane": 0.5, "along c": 0.54}, "electron_density_of_states_mass_mₑ": 0.5, "effective_density_of_conduction_states_at_300_K_per_cm3": 8.8e+18, "conduction_bottom_at": "Γ", "distance_to_the_next_conduction_band_eV": 0.73, "hole_mass_mₑ": 3.4, "hole_masses_by_direction_mₑ": {"in the ab plane": 3.6, "along c": 2.9}, "hole_density_of_states_mass_mₑ": 6.5, "effective_density_of_valence_states_at_300_K_per_cm3": 4.2e+20, "valence_top_at": "zone-boundary point k = (0.5, 0.5, 0)", "distance_to_the_next_valence_band_eV": 0.0}, "structure": {"cell": {"a": 9.955, "c": 11.739}, "sites": [["Na", "6a", 0, 0, 0.25], ["Sr", "18e", 0.3501, 0, 0.25], ["Bi", "6b", 0, 0, 0], ["O", "36f", 0.0297, 0.1868, 0.397]], "relaxed_in": "r²SCAN", "starting_structure": "a calculated one from the Materials Project"}, "ground_state": {"method": "r²SCAN", "program": "dft", "energy_above_hull_meV_per_atom": 0, "magnetic_order": "none"}, "run_times": {"this_property": ["r²SCAN single point with band energies, 5 runs (22 atoms, 32 k-points): from 10 s (bands at 28 k-points) to 42 s (bands at 320 k-points) on 16 vCPUs (AMD EPYC), summing to 2.0 min.", "BoltzTraP2, band interpolation and Boltzmann transport (22 atoms, 11 bands, 377 irreducible k-points): 6 s on 4 vCPUs (AMD EPYC).", "Together these used 32 vCPU-minutes."]}}